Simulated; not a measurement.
{"formula": "MgNiPdF6", "space_group": "P4_2nm", "property": "phonon spectrum", "method": {"name": "harmonic phonons by finite displacements in r²SCAN+U", "program": "The DFT code for the forces and phonopy 4.13 for the interpolation, with our own scripts for the force constants and sums", "known_error": "In our tests of r²SCAN on magnetic insulators, mostly with a U, the highest optical frequency at Γ, without any longitudinal shift, was typically 1% from the measured one and at worst 35% (17 crystals), and the entropy, which lacks the spins' part, up to 22% too low (4)."}, "notes": ["The force constants are from frozen waves at 6 distinct wavevectors, on a superlattice that is at least 9 Å across.", "The LO–TO splitting is from Born charges and ε∞ found by perturbation theory with PBEsol+U, on the crystal as relaxed in PBEsol+U, with a U of 6.2 eV on Ni and 3.5 eV on Pd, so the longitudinal modes and the highest frequency are less sure than the rest.", "The optical frequencies at Γ are without the shift of the longitudinal modes.", "On a superlattice under 10 Å across the displacements may be off by 5% or more, since it has few of the long waves on which they rest.", "The sums over the modes are given whether or not the crystal survives to each temperature, and leave out anharmonicity, thermal expansion and the spins' part.", "An instability between the calculated wavevectors could be missed, as could a weak one to a uniform strain.", "The Debye temperature is that of a Debye spectrum with the same mean frequency, and can lie far from the usual one, which rests on the sound waves.", "The dispersion's lines are in the reciprocal axes of the conventional cell, and run from Γ up to the wave that doubles the primitive cell. A point with * is interpolated, which is least sure for the lowest branches, and can make a real mode imaginary. At ζ = 0 the longitudinal modes have their shift for that direction. On a superlattice under 10 Å across, a low mode with * can be off by half or more, as one was in our test of HfVGe.", "The remaining notes are on the crystal's structure and ground state.", "r²SCAN+U can choose the wrong magnetic order, or give one to a crystal that really has none."], "caution": "The crystal's structure or ground state is in some doubt; see the notes after the results.", "values": {"has_imaginary_modes": false, "highest_frequency_cm-1": 545, "optical_frequencies_at_gamma_cm-1": [53, 98, 98, 112, 112, 132, 134, 142, 160, 160, 188, 189, 189, 196, 197, 197, 220, 223, 223, 246, 248, 262, 277, 277, 296, 296, 308, 315, 315, 334, 334, 352, 353, 353, 361, 364, 381, 395, 395, 395, 409, 419, 419, 426, 435, 435, 464, 475, 513, 515, 529], "highest_longitudinal_frequency_at_gamma_cm-1": 545, "frequencies_at_zone_boundary_cm-1": {"Z": [43, 43, 55, 55, 87, 87, 107, 107, 143, 143, 169, 169, 172, 172, 175, 175, 184, 184, 200, 200, 214, 214, 247, 247, 284, 284, 298, 298, 303, 303, 317, 317, 327, 327, 355, 355, 358, 358, 383, 383, 395, 395, 408, 408, 422, 422, 432, 432, 470, 470, 513, 513, 530, 530], "M": [79, 79, 89, 89, 101, 101, 130, 130, 136, 136, 147, 147, 164, 164, 174, 174, 185, 185, 188, 188, 203, 203, 242, 242, 277, 277, 291, 291, 320, 320, 337, 337, 345, 345, 353, 353, 358, 358, 366, 366, 396, 396, 409, 409, 421, 421, 436, 436, 456, 456, 480, 480, 519, 519], "A": [79, 79, 90, 90, 114, 114, 128, 131, 132, 139, 162, 162, 168, 168, 168, 170, 172, 179, 182, 186, 198, 198, 217, 217, 291, 292, 299, 299, 329, 329, 332, 332, 342, 346, 348, 348, 359, 361, 361, 368, 397, 397, 408, 413, 425, 425, 431, 431, 455, 457, 475, 486, 515, 521], "X": [87, 87, 106, 106, 120, 120, 133, 133, 137, 137, 143, 143, 160, 160, 173, 173, 197, 197, 202, 202, 219, 219, 250, 250, 254, 254, 285, 285, 304, 304, 316, 316, 337, 337, 338, 338, 359, 359, 367, 367, 387, 387, 418, 418, 429, 429, 455, 455, 466, 466, 492, 492, 535, 535], "R": [97, 97, 109, 109, 111, 111, 132, 132, 137, 137, 154, 154, 168, 168, 173, 173, 186, 186, 204, 204, 208, 208, 244, 244, 250, 250, 289, 289, 307, 307, 326, 326, 331, 331, 337, 337, 361, 361, 370, 370, 398, 398, 417, 417, 424, 424, 437, 437, 472, 472, 508, 508, 526, 526]}, "dispersion_cm-1": {"(ζ, 0, 0)": {"ζ = 0": [0, 0, 0, 53, 98, 98, 112, 112, 132, 134, 142, 161, 161, 188, 189, 190, 196, 197, 200, 220, 223, 238, 246, 248, 262, 277, 278, 296, 296, 308, 315, 323, 334, 335, 352, 353, 354, 361, 364, 381, 395, 395, 397, 409, 419, 421, 426, 435, 464, 475, 513, 515, 529, 545], "ζ = 1/4*": [46, 71, 81, 92, 101, 105, 113, 124, 131, 137, 140, 145, 166, 177, 185, 188, 197, 199, 203, 208, 220, 233, 235, 243, 267, 274, 281, 293, 299, 303, 317, 320, 334, 336, 339, 347, 356, 360, 367, 371, 377, 395, 404, 418, 424, 428, 438, 457, 463, 474, 500, 508, 525, 543], "ζ = 1/2": [87, 87, 106, 106, 120, 120, 133, 133, 137, 137, 143, 143, 160, 160, 173, 173, 197, 197, 202, 202, 219, 219, 250, 250, 254, 254, 285, 285, 304, 304, 316, 316, 337, 337, 338, 338, 359, 359, 367, 367, 387, 387, 418, 418, 429, 429, 455, 455, 466, 466, 492, 492, 535, 535]}, "(ζ, ζ, 0)": {"ζ = 0": [0, 0, 0, 53, 98, 98, 112, 112, 132, 134, 142, 161, 161, 188, 189, 190, 196, 197, 200, 220, 223, 238, 246, 248, 262, 277, 278, 296, 296, 308, 315, 323, 334, 335, 352, 353, 354, 361, 364, 381, 395, 395, 397, 409, 419, 421, 426, 435, 464, 475, 513, 515, 529, 545], "ζ = 1/4*": [48, 65, 93, 106, 106, 112, 124, 134, 136, 138, 141, 149, 151, 172, 174, 185, 190, 193, 198, 213, 215, 224, 235, 240, 264, 272, 289, 293, 303, 308, 312, 332, 335, 339, 342, 351, 356, 358, 367, 374, 382, 398, 409, 415, 420, 436, 437, 450, 466, 469, 483, 503, 525, 533], "ζ = 1/2": [79, 79, 89, 89, 101, 101, 130, 130, 136, 136, 147, 147, 164, 164, 174, 174, 185, 185, 188, 188, 203, 203, 242, 242, 277, 277, 291, 291, 320, 320, 337, 337, 345, 345, 353, 353, 358, 358, 366, 366, 396, 396, 409, 409, 421, 421, 436, 436, 456, 456, 480, 480, 519, 519]}, "(0, 0, ζ)": {"ζ = 0": [0, 0, 0, 53, 98, 98, 112, 112, 132, 134, 142, 161, 161, 188, 189, 189, 196, 197, 197, 220, 223, 223, 246, 248, 262, 277, 277, 296, 296, 312, 315, 315, 334, 334, 353, 353, 359, 361, 381, 385, 395, 395, 396, 419, 419, 426, 435, 435, 464, 474, 510, 515, 528, 529], "ζ = 1/4*": [23, 23, 56, 64, 76, 76, 113, 131, 131, 134, 159, 161, 161, 179, 185, 185, 185, 198, 198, 208, 219, 219, 246, 247, 280, 281, 281, 297, 297, 313, 316, 316, 331, 331, 354, 354, 358, 360, 381, 386, 395, 395, 399, 420, 421, 421, 434, 434, 466, 473, 511, 515, 529, 529], "ζ = 1/2": [43, 43, 55, 55, 87, 87, 107, 107, 143, 143, 169, 169, 172, 172, 175, 175, 184, 184, 200, 200, 214, 214, 247, 247, 284, 284, 298, 298, 303, 303, 317, 317, 327, 327, 355, 355, 358, 358, 383, 383, 395, 395, 408, 408, 422, 422, 432, 432, 470, 470, 513, 513, 530, 530]}}, "density_of_states": {"bin_width_cm-1": 40, "percent_of_modes": [0, 2, 9, 11, 12, 9, 3, 9, 13, 9, 10, 5, 4, 3]}, "mean_frequency_cm-1": 283, "mean_frequency_by_element_cm-1": {"Mg": 334, "Ni": 232, "Pd": 169, "F": 302}, "debye_temperature_of_the_mean_frequency_K": 543, "widest_gap_cm-1": 0, "zero_point_energy_meV_per_atom": 52.6, "vibrational_free_energy_meV_per_atom": {"50 K": 52, "100 K": 51, "200 K": 40, "298 K": 21, "600 K": -77, "1000 K": -264}, "vibrational_entropy_J_per_K_mol_atoms": {"50 K": 1.3, "100 K": 5.5, "200 K": 14.9, "298 K": 22.6, "600 K": 38.5, "1000 K": 50.9}, "isochoric_heat_capacity_J_per_K_mol_atoms": {"50 K": 3.2, "100 K": 9.4, "200 K": 17.6, "298 K": 21.0, "600 K": 23.8, "1000 K": 24.5}, "isochoric_specific_heat_at_298_K_J_per_g_K": 0.622, "mean_on_site_force_constant_N_per_m": {"Mg": 177, "Ni": 227, "Pd": 244, "F": 120}, "rms_displacement_along_one_axis_at_298_K_Å": {"Mg": 0.082, "Ni": 0.077, "Pd": 0.076, "F": 0.104}, "rms_displacement_along_one_axis_at_0_K_Å": {"Mg": 0.05, "Ni": 0.04, "Pd": 0.035, "F": 0.062}, "rms_displacement_by_axis_at_298_K_Å": {"Mg": {"c": 0.077, "perpendicular to c": 0.084}, "Ni": {"c": 0.072, "perpendicular to c": 0.079}, "Pd": {"c": 0.073, "perpendicular to c": 0.078}, "F": {"c": 0.09, "perpendicular to c": 0.111}}}, "structure": {"cell": {"a": 4.777, "c": 9.474}, "sites": [["Mg", "2a", 0, 0, 0], ["Ni", "2a", 0, 0, 0.3347], ["Pd", "2a", 0, 0, 0.6672], ["F", "4c", 0.1824, 0.1824, 0.1665], ["F", "4c", 0.2031, 0.2031, 0.8461], ["F", "4c", 0.2052, 0.2052, 0.4895]], "relaxed_in": "r²SCAN+U (U = 2.4 eV on Ni)", "starting_structure": "a calculated one from the Alexandria database"}, "ground_state": {"method": "r²SCAN+U", "program": "dft", "energy_above_hull_meV_per_atom": 20, "magnetic_order": "antiferromagnetic"}, "notes_on_the_results": {"notes": ["The zone's boundary is listed only where a wave doubles the cell. The softest mode there has 38% of its kinetic energy on F, 36% on Pd and 19% on Ni, and moves the atoms mostly perpendicular to c.", "The spectrum has no gap wider than 6 cm⁻¹.", "The forces are those of its calculated antiferromagnetic order at 0 K.", "The remaining notes are on the crystal's structure and ground state.", "The crystal has moments on Pd, which has no U, and in our tests on such compounds the gap in r²SCAN+U was typically a third of HSE06's."]}, "run_times": {"this_property": ["r²SCAN+U single point, 74 runs (spin-polarised): from 19 s (18 atoms, 128 k-points) to 2.2 min (36 atoms, 64 k-points) on 16 vCPUs, summing to 79 min.", "PBEsol+U single point, 2 runs (18 atoms, spin-polarised): 32 s (75 k-points) and 72 s (192 k-points) on 4 vCPUs (Intel Xeon).", "PBEsol+U relaxation (18 atoms, 75 k-points, spin-polarised, 5 steps): 15 s on 16 vCPUs (Intel Xeon).", "PBEsol+U single point with band energies, 6 runs (18 atoms, 192 k-points, spin-polarised): from 18 s to 32 s (both of those: bands at 17 k-points) on 16 vCPUs, summing to 2.5 min.", "PBEsol+U DFPT permittivity and Born charges with their ground state (18 atoms, 64 k-points, further k-points of its own for the field's response, spin-polarised): 51 s on 16 vCPUs (Intel Xeon).", "phonopy, phonon spectrum and thermal properties from given force constants (18 atoms): 3 s on 4 vCPUs (AMD EPYC).", "phonopy, phonon density of states from given force constants (18 atoms): 2 s on 4 vCPUs (AMD EPYC).", "phonopy, phonon dispersion from given force constants (18 atoms): 2 s on 4 vCPUs (AMD EPYC).", "Together these used 22 vCPU-hours."]}}